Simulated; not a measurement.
{"material": "HfC on BAs(001)", "family": "semiconductors under one contact", "design": {"semiconductor": "BAs", "face": "(001)", "contact": "HfC"}, "name": "HfC on BAs(001)", "semiconductor": "BAs", "semiconductor_face": "(001)", "contact": "HfC", "contact_structure": "rock salt", "contact_space_group": "Fm-3m", "spin": "none, so any magnetic order is left out", "terminating_element": null, "segregated_element": null, "method": "Periodic cells of alternating semiconductor and contact, each with two interfaces and its own orientation of the contact, which takes the strain. The learned potential PET-MAD chose each cell's endings and arrangement. Our DFT code then relaxed all but the semiconductor's middle in r²SCAN (PAW, 480 eV). A barrier joins r²SCAN's Fermi level to the bulk's HSE06 band edges through the electrostatic potential in that middle, with spin–orbit coupling in the valence edge. It and the interface energy are means of the cell's two interfaces. The interface energy is against the bulk semiconductor and the strained contact, whose strain energy is the learned potential's, at the chemical potentials given, which are in the middle of any range that is left free, and against the pure element for any added atoms. That with no reservoir has each cell at the potentials that favour it least, of those that the two crystals allow. A relaxation has settled once its forces are under 0.12 eV/Å and the next step promises under 0.03 eV, or once they are under 0.35 eV/Å and two steps have gained under 0.03 eV.", "check_against_measurements": {"summary": "The calculated electron barriers were compared with 84 published values, for cleanly laid metals and a few silicides on 16 semiconductors, and their difference between two semiconductors under one contact was 0.42 eV off (root mean square), or 0.38 eV without two partly finished cases. Diamond, SiC, GaN and ZnO were then set aside, as their barriers had been 0.6 to 1.2 eV off in separate checks of changing the contact, and on the other eleven it was 0.30 eV off, against 0.58 eV for predicting none, with barriers that were 0.16 eV too low on average, and nearly 0.4 eV on ZnS, ZnTe and CdTe. The difference between two contacts on one III–V crystal was worse than predicting none, and so was that between two nitrides or other such compounds on Si or Ge. On Ge, counting a later comparison, six of the seven contacts that were calculated under 0.35 eV measure 0.49 to 0.60. The ordered alloys, InAs, GaSb, AlSb, AlP, BP, BAs, BeTe, CdSe, the polar faces of CdS, compound contacts on any of these but Si and Ge, hole barriers, interface energies and the effect of changing the face are unchecked.", "properties": {"electron barrier": {"bar": "missed, with an error in a change of 0.42 eV, against a bar of 0.40 and 1.50 for predicting no change, once two partly finished cases are counted", "least_change_taken_as_resolved": "0.45 eV"}}, "failed": {"a barrier's change between two contacts on one III–V crystal": "an error in a change of 0.22 eV, against a bar of 0.40 and 0.17 for predicting no change", "a barrier's change between two nitrides or other such compounds on Si or Ge": "an error in a change of 0.36 eV, against a bar of 0.40 and 0.26 for predicting no change"}}, "notes": ["arsenic's chemical potential is against its layers as r²SCAN relaxed them, which lie much further apart than in grey arsenic", "every interface is clean and at 0 K; the search lets the outer 3 to 4 Å of each crystal mix, which for a reactive metal can take up most or all of the contact, as that may be only 11 Å thick", "the search is short and can miss the lowest arrangement, and the barriers have no image lowering or band bending", "the k-mesh is shifted to leave out the zone's centre, so states at a band's very edge aren't sampled; a negative barrier means that the Fermi level lies in the band, and its size is rough", "VASP supplied the band edges' small steps from the k-mesh to the true extrema, and the spin–orbit shift"], "electron_barrier_eV": 1.06, "hole_barrier_eV": 0.7, "hse06_band_gap_eV": 1.76, "interface_energy_J_per_m2": 1.16, "interface_energy_with_no_reservoir_J_per_m2": 1.68, "values_are": "means over the cells", "cells_without_a_result": 0, "barrier_standard_error_eV": 0.17, "barrier_standard_error_is": "from these cells' scatter", "chemical_potentials_against_the_elements_eV": {"B": -0.1, "As": -0.1, "Hf": -1.14, "C": -1.14}, "cells": [{"contact_face": "(100)", "contact_strains_percent": [3.1, 3.1], "area_angstrom2": 45.8, "formula": "C24As36B40Hf24", "electron_barrier_eV": 0.89, "hole_barrier_eV": 0.87, "interface_energy_J_per_m2": 1.09, "k_mesh": [4, 4, 1], "largest_force_eV_per_angstrom": 0.062, "relaxation_settled": true, "thickest_mixed_layer_angstrom": 0.0, "contact_atoms": 48, "contact_atoms_over_3.6_angstrom_from_the_semiconductors": 32, "structure_from_the_learned_potential": {"lattice_angstrom": [[6.769, 0.0, 0.0], [0.0, 6.769, 0.0], [-3.373, 3.372, 36.013]], "species": ["C", "C", "C", "C", "Hf", "Hf", "Hf", "Hf", "Hf", "Hf", "Hf", "Hf", "C", "C", "C", "C", "B", "B", "B", "B", "As", "As", "As", "As", "B", "B", "B", "B", "As", "As", "As", "As", "B", "B", "B", "B", "As", "As", "As", "As", "B", "B", "B", "B", "As", "As", "As", "As", "B", "B", "B", "B", "As", "As", "As", "As", "B", "B", "B", "B", "As", "As", "As", "As", "B", "B", "B", "B", "As", "As", "As", "As", "B", "B", "B", "B", "As", "As", "As", "As", "B", "B", "B", "B", "As", "As", "As", "As", "B", "B", "B", "B", "C", "C", "C", "C", "Hf", "Hf", "Hf", "Hf", "Hf", "Hf", "Hf", "Hf", "C", "C", "C", "C", "C", "C", "C", "C", "Hf", "Hf", "Hf", "Hf", "C", "C", "C", "C", "Hf", "Hf", "Hf", "Hf"], "cartesian_positions_angstrom": [[3.376, 0.004, -16.323], [6.761, 0.004, -16.323], [6.761, 3.388, -16.323], [3.376, 3.388, -16.323], [1.686, 5.084, -16.381], [5.07, 1.699, -16.381], [1.686, 1.699, -16.381], [5.07, 5.084, -16.381], [3.377, 3.391, -14.169], [3.377, 0.007, -14.169], [6.762, 0.007, -14.169], [6.762, 3.391, -14.169], [5.071, 1.697, -14.119], [1.686, 1.697, -14.119], [5.071, 5.081, -14.119], [1.686, 5.081, -14.119], [1.689, 1.694, -12.604], [1.689, 5.079, -12.604], [5.074, 5.079, -12.604], [5.074, 1.694, -12.604], [1.695, 6.771, -11.377], [1.695, 3.387, -11.377], [5.079, 0.003, -11.376], [5.079, 3.387, -11.376], [6.771, 6.772, -10.152], [3.386, 6.772, -10.152], [6.771, 3.388, -10.153], [3.386, 3.388, -10.152], [6.77, 1.696, -8.967], [3.388, 1.696, -8.966], [6.772, 5.08, -8.966], [3.387, 5.08, -8.965], [1.694, 5.08, -7.77], [1.694, 1.695, -7.772], [5.079, 1.695, -7.769], [5.079, 5.08, -7.771], [1.695, 0.004, -6.576], [1.695, 3.386, -6.577], [5.078, 3.388, -6.577], [5.079, 0.002, -6.576], [3.386, 3.385, -5.381], [3.386, 6.77, -5.38], [0.001, 3.386, -5.382], [0.001, 6.77, -5.38], [3.385, 5.077, -4.186], [3.385, 1.694, -4.186], [0.001, 5.078, -4.186], [0.001, 1.694, -4.186], [5.077, 1.692, -2.992], [5.077, 5.077, -2.992], [1.692, 1.692, -2.992], [1.692, 5.077, -2.992], [5.077, 3.384, -1.795], [5.077, 6.769, -1.795], [1.692, 3.384, -1.795], [1.692, 6.769, -1.795], [0.0, 6.769, -0.598], [0.0, 3.384, -0.598], [3.384, 6.769, -0.598], [3.384, 3.384, -0.598], [0.0, 1.692, 0.598], [0.0, 5.077, 0.598], [3.384, 1.692, 0.598], [3.384, 5.077, 0.598], [1.692, 5.077, 1.795], [1.692, 1.692, 1.795], [5.077, 5.077, 1.795], [5.077, 1.692, 1.795], [1.692, 6.769, 2.992], [1.692, 3.384, 2.992], [5.077, 6.769, 2.992], [5.077, 3.384, 2.992], [3.384, 3.384, 4.186], [3.384, 6.768, 4.185], [-0.001, 3.384, 4.185], [-0.001, 6.768, 4.185], [3.385, 5.077, 5.38], [3.385, 1.692, 5.38], [0.0, 5.076, 5.38], [0.0, 1.692, 5.38], [5.076, 5.075, 6.568], [5.077, 1.69, 6.569], [1.692, 5.074, 6.568], [1.692, 1.69, 6.569], [5.077, 3.384, 7.791], [1.692, 6.767, 7.791], [5.077, 6.767, 7.791], [1.692, 3.383, 7.791], [6.769, 3.384, 9.017], [3.384, 3.384, 9.017], [3.384, 6.766, 9.017], [6.769, 6.766, 9.017], [3.384, 3.38, 10.53], [6.769, 3.38, 10.53], [6.769, 6.765, 10.53], [3.384, 6.764, 10.53], [1.692, 5.073, 10.581], [5.076, 5.072, 10.581], [1.692, 1.688, 10.581], [5.076, 1.688, 10.581], [6.77, 3.381, 12.795], [3.385, 3.381, 12.795], [6.77, 6.765, 12.795], [3.385, 6.765, 12.795], [1.691, 1.686, 12.735], [5.075, 1.686, 12.735], [5.076, 5.07, 12.735], [1.691, 5.07, 12.735], [6.769, 6.761, 15.067], [6.769, 3.376, 15.067], [3.384, 6.761, 15.067], [3.384, 3.376, 15.067], [1.694, 5.073, 15.076], [1.694, 1.688, 15.076], [5.078, 5.073, 15.076], [5.078, 1.688, 15.076], [5.078, 5.068, 17.358], [5.078, 1.683, 17.358], [1.693, 5.068, 17.358], [1.693, 1.683, 17.358], [6.772, 3.38, 17.35], [6.772, 6.765, 17.35], [3.387, 3.38, 17.35], [3.387, 6.765, 17.35]]}, "structure_relaxed_in_r2scan": {"lattice_angstrom": [[6.769, 0.0, 0.0], [0.0, 6.769, 0.0], [-3.38, 3.377, 36.116]], "species": ["C", "C", "C", "C", "Hf", "Hf", "Hf", "Hf", "Hf", "Hf", "Hf", "Hf", "C", "C", "C", "C", "B", "B", "B", "B", "As", "As", "As", "As", "B", "B", "B", "B", "As", "As", "As", "As", "B", "B", "B", "B", "As", "As", "As", "As", "B", "B", "B", "B", "As", "As", "As", "As", "B", "B", "B", "B", "As", "As", "As", "As", "B", "B", "B", "B", "As", "As", "As", "As", "B", "B", "B", "B", "As", "As", "As", "As", "B", "B", "B", "B", "As", "As", "As", "As", "B", "B", "B", "B", "As", "As", "As", "As", "B", "B", "B", "B", "C", "C", "C", "C", "Hf", "Hf", "Hf", "Hf", "Hf", "Hf", "Hf", "Hf", "C", "C", "C", "C", "C", "C", "C", "C", "Hf", "Hf", "Hf", "Hf", "C", "C", "C", "C", "Hf", "Hf", "Hf", "Hf"], "cartesian_positions_angstrom": [[3.38, 0.005, -16.381], [6.764, 0.005, -16.381], [6.764, 3.389, -16.381], [3.38, 3.389, -16.381], [1.688, 5.081, -16.44], [5.072, 1.696, -16.44], [1.688, 1.696, -16.44], [5.072, 5.081, -16.44], [3.38, 3.388, -14.233], [3.38, 0.004, -14.233], [6.765, 0.004, -14.233], [6.765, 3.388, -14.233], [5.073, 1.696, -14.152], [1.688, 1.696, -14.152], [5.073, 5.081, -14.152], [1.688, 5.081, -14.152], [1.689, 1.696, -12.627], [1.689, 5.08, -12.628], [5.074, 5.08, -12.627], [5.074, 1.696, -12.627], [1.692, 6.772, -11.392], [1.692, 3.388, -11.392], [5.076, 0.003, -11.392], [5.076, 3.388, -11.392], [6.768, 6.772, -10.156], [3.384, 6.772, -10.155], [6.768, 3.388, -10.155], [3.384, 3.388, -10.155], [6.769, 1.696, -8.967], [3.384, 1.696, -8.966], [6.769, 5.08, -8.966], [3.384, 5.08, -8.966], [1.692, 5.08, -7.767], [1.692, 1.695, -7.767], [5.077, 1.695, -7.767], [5.077, 5.08, -7.767], [1.692, 0.003, -6.574], [1.692, 3.387, -6.574], [5.077, 3.387, -6.573], [5.077, 0.003, -6.574], [3.384, 3.386, -5.379], [3.384, 6.771, -5.379], [0.0, 3.386, -5.379], [0.0, 6.771, -5.38], [3.385, 5.078, -4.185], [3.385, 1.694, -4.185], [0.0, 5.078, -4.185], [0.0, 1.694, -4.185], [5.077, 1.692, -2.992], [5.077, 5.077, -2.992], [1.692, 1.692, -2.992], [1.692, 5.077, -2.992], [5.077, 3.384, -1.795], [5.077, 6.769, -1.795], [1.692, 3.384, -1.795], [1.692, 6.769, -1.795], [0.0, 6.769, -0.598], [0.0, 3.384, -0.598], [3.384, 6.769, -0.598], [3.384, 3.384, -0.598], [0.0, 1.692, 0.598], [0.0, 5.077, 0.598], [3.384, 1.692, 0.598], [3.384, 5.077, 0.598], [1.692, 5.077, 1.795], [1.692, 1.692, 1.795], [5.077, 5.077, 1.795], [5.077, 1.692, 1.795], [1.692, 6.769, 2.992], [1.692, 3.384, 2.992], [5.077, 6.769, 2.992], [5.077, 3.384, 2.992], [3.384, 3.384, 4.183], [3.384, 6.769, 4.183], [0.0, 3.384, 4.183], [0.0, 6.769, 4.183], [3.384, 5.077, 5.38], [3.384, 1.692, 5.38], [-0.0, 5.077, 5.38], [-0.0, 1.692, 5.38], [5.076, 5.077, 6.568], [5.076, 1.692, 6.568], [1.692, 5.077, 6.568], [1.692, 1.692, 6.568], [5.076, 3.385, 7.803], [1.692, 6.769, 7.803], [5.076, 6.769, 7.803], [1.692, 3.385, 7.803], [6.768, 3.384, 9.036], [3.384, 3.384, 9.036], [3.384, 6.767, 9.036], [6.768, 6.767, 9.036], [3.384, 3.382, 10.56], [6.769, 3.382, 10.56], [6.769, 6.766, 10.56], [3.384, 6.766, 10.56], [1.692, 5.074, 10.638], [5.077, 5.074, 10.638], [1.692, 1.69, 10.638], [5.077, 1.69, 10.638], [6.769, 3.381, 12.844], [3.384, 3.381, 12.844], [6.769, 6.765, 12.844], [3.384, 6.765, 12.844], [1.692, 1.689, 12.786], [5.077, 1.689, 12.786], [5.077, 5.074, 12.786], [1.692, 5.074, 12.786], [6.77, 6.766, 15.108], [6.77, 3.382, 15.108], [3.385, 6.766, 15.108], [3.385, 3.382, 15.108], [1.692, 5.073, 15.119], [1.692, 1.688, 15.119], [5.077, 5.073, 15.119], [5.077, 1.688, 15.119], [5.077, 5.074, 17.408], [5.077, 1.689, 17.408], [1.693, 5.074, 17.408], [1.693, 1.689, 17.408], [6.769, 3.381, 17.397], [6.769, 6.765, 17.397], [3.384, 3.381, 17.397], [3.384, 6.765, 17.397]]}}, {"contact_face": "(100)", "contact_strains_percent": [3.1, 3.1], "area_angstrom2": 57.3, "formula": "C24As42B43Hf30", "electron_barrier_eV": 1.24, "hole_barrier_eV": 0.52, "interface_energy_J_per_m2": 1.23, "rough_electron_barriers_at_the_semiconductors_upper_and_lower_faces_from_the_field_in_its_middle_eV": [1.11, 1.37], "k_mesh": [4, 4, 1], "largest_force_eV_per_angstrom": 0.084, "relaxation_settled": true, "thickest_mixed_layer_angstrom": 0.0, "contact_atoms": 54, "contact_atoms_over_3.6_angstrom_from_the_semiconductors": 24, "structure_from_the_learned_potential": {"lattice_angstrom": [[3.384, 6.769, 0.0], [-6.769, 3.384, 0.0], [3.289, -1.373, 33.285]], "species": ["C", "Hf", "Hf", "C", "C", "C", "C", "Hf", "Hf", "Hf", "Hf", "C", "C", "Hf", "Hf", "Hf", "Hf", "B", "B", "As", "B", "As", "As", "As", "As", "As", "B", "B", "B", "B", "B", "As", "As", "As", "As", "As", "B", "B", "B", "B", "B", "As", "As", "As", "As", "As", "B", "B", "B", "B", "B", "As", "As", "As", "As", "As", "B", "B", "B", "B", "B", "As", "As", "As", "As", "As", "B", "B", "B", "B", "B", "As", "As", "As", "As", "As", "B", "B", "B", "B", "B", "As", "As", "As", "As", "As", "B", "B", "B", "B", "B", "As", "As", "As", "As", "As", "B", "B", "B", "B", "As", "B", "Hf", "Hf", "C", "C", "Hf", "Hf", "Hf", "C", "Hf", "C", "Hf", "Hf", "Hf", "C", "C", "C", "Hf", "Hf", "C", "Hf", "C", "Hf", "C", "Hf", "C", "Hf", "C", "Hf", "C", "Hf", "C", "Hf", "C", "Hf", "C", "Hf", "C"], "cartesian_positions_angstrom": [[0.348, 2.195, -13.716], [-1.382, 7.27, -13.79], [-2.06, 2.497, -13.777], [-1.713, 4.898, -13.694], [-3.76, 7.609, -13.675], [-4.41, 2.862, -13.672], [0.983, 6.922, -13.67], [-3.376, 9.972, -13.73], [-4.089, 5.258, -13.733], [0.651, 4.589, -13.734], [-1.726, 4.701, -11.533], [-1.997, 2.508, -11.519], [-3.382, 10.007, -11.508], [0.243, 2.174, -11.496], [-3.864, 7.698, -11.443], [-4.303, 2.939, -11.442], [1.095, 7.033, -11.431], [-4.048, 5.253, -11.104], [0.598, 4.589, -11.098], [-1.439, 7.215, -11.067], [-3.384, 10.064, -10.012], [0.198, 5.273, -9.163], [-3.506, 4.768, -9.106], [-3.415, 2.012, -8.902], [-0.021, 1.668, -8.902], [-3.376, 8.381, -8.848], [-1.634, 5.077, -7.985], [-5.108, 5.025, -7.745], [-1.706, 1.73, -7.749], [1.697, 5.073, -7.743], [-1.687, 8.479, -7.705], [-1.68, 6.738, -6.64], [-1.654, 3.433, -6.615], [-5.073, 6.755, -6.585], [1.653, 6.78, -6.566], [-5.084, 3.38, -6.512], [-0.016, 6.751, -5.384], [-3.364, 3.404, -5.384], [-3.375, 6.752, -5.407], [-6.796, 3.396, -5.361], [0.012, 3.393, -5.383], [-3.382, 1.692, -4.198], [-3.379, 5.082, -4.184], [-3.383, 8.454, -4.196], [-0.01, 1.702, -4.182], [0.002, 5.077, -4.182], [1.692, 5.077, -2.992], [-1.692, 1.692, -2.992], [-1.692, 5.077, -2.992], [-1.692, 8.461, -2.992], [-5.077, 5.077, -2.992], [1.692, 6.769, -1.795], [-1.692, 3.384, -1.795], [-1.692, 6.769, -1.795], [-5.077, 3.384, -1.795], [1.692, 3.384, -1.795], [-3.384, 6.769, -0.598], [-6.769, 3.384, -0.598], [0.0, 3.384, -0.598], [0.0, 6.769, -0.598], [-3.384, 3.384, -0.598], [-3.384, 8.461, 0.598], [0.0, 1.692, 0.598], [0.0, 5.077, 0.598], [-3.384, 1.692, 0.598], [-3.384, 5.077, 0.598], [-1.692, 5.077, 1.795], [-1.692, 8.461, 1.795], [-5.077, 5.077, 1.795], [1.692, 5.077, 1.795], [-1.692, 1.692, 1.795], [-1.692, 6.769, 2.992], [-5.077, 3.384, 2.992], [-5.077, 6.769, 2.992], [1.692, 6.769, 2.992], [-1.692, 3.384, 2.992], [-0.005, 3.369, 4.18], [0.014, 6.764, 4.185], [-3.392, 3.383, 4.186], [-3.387, 6.781, 4.171], [-3.387, 10.158, 4.21], [0.013, 5.051, 5.357], [-3.37, 1.686, 5.388], [-3.406, 5.101, 5.353], [-3.379, 8.451, 5.399], [-0.009, 1.704, 5.426], [-1.703, 5.093, 6.464], [-1.662, 8.451, 6.582], [1.69, 4.99, 6.605], [-5.075, 5.128, 6.622], [-1.713, 1.698, 6.643], [-1.762, 6.731, 7.708], [-1.662, 3.495, 7.728], [-5.028, 3.433, 7.762], [1.651, 6.637, 7.777], [-5.009, 6.762, 7.977], [-3.298, 3.785, 8.918], [-3.292, 9.905, 8.94], [-0.188, 6.471, 8.948], [1.57, 3.496, 10.008], [-1.082, 1.523, 10.053], [-2.599, 8.98, 10.244], [-2.823, 6.572, 10.35], [-0.799, 4.045, 10.363], [-3.148, 4.159, 10.383], [-0.424, 6.296, 10.434], [-5.359, 4.517, 10.536], [1.832, 5.798, 10.544], [-3.627, 1.825, 10.552], [-0.783, 3.868, 12.63], [-3.11, 4.22, 12.71], [-2.838, 6.568, 12.63], [1.571, 3.507, 12.729], [-0.475, 6.239, 12.723], [-2.542, 8.926, 12.739], [-5.526, 4.548, 12.684], [-3.496, 1.834, 12.688], [1.902, 5.888, 12.706], [-1.115, 1.508, 12.79], [1.903, 5.89, 15.004], [-1.131, 1.5, 14.992], [-3.512, 1.839, 14.995], [-3.153, 4.207, 14.98], [-5.514, 4.535, 14.993], [1.574, 3.523, 14.964], [-0.795, 3.883, 14.997], [-0.466, 6.232, 14.995], [-2.823, 6.568, 14.989], [-2.492, 8.936, 14.986], [-1.138, 1.508, 17.276], [-0.789, 3.865, 17.299], [-3.156, 4.202, 17.276], [-2.827, 6.578, 17.297], [1.574, 3.518, 17.273], [1.907, 5.895, 17.284], [-0.466, 6.245, 17.279], [-3.499, 1.832, 17.272], [-2.472, 8.934, 17.276], [-5.528, 4.538, 17.268]]}, "structure_relaxed_in_r2scan": {"lattice_angstrom": [[3.384, 6.769, 0.0], [-6.769, 3.384, 0.0], [3.294, -1.376, 33.313]], "species": ["C", "Hf", "Hf", "C", "C", "C", "C", "Hf", "Hf", "Hf", "Hf", "C", "C", "Hf", "Hf", "Hf", "Hf", "B", "B", "As", "B", "As", "As", "As", "As", "As", "B", "B", "B", "B", "B", "As", "As", "As", "As", "As", "B", "B", "B", "B", "B", "As", "As", "As", "As", "As", "B", "B", "B", "B", "B", "As", "As", "As", "As", "As", "B", "B", "B", "B", "B", "As", "As", "As", "As", "As", "B", "B", "B", "B", "B", "As", "As", "As", "As", "As", "B", "B", "B", "B", "B", "As", "As", "As", "As", "As", "B", "B", "B", "B", "B", "As", "As", "As", "As", "As", "B", "B", "B", "B", "As", "B", "Hf", "Hf", "C", "C", "Hf", "Hf", "Hf", "C", "Hf", "C", "Hf", "Hf", "Hf", "C", "C", "C", "Hf", "Hf", "C", "Hf", "C", "Hf", "C", "Hf", "C", "Hf", "C", "Hf", "C", "Hf", "C", "Hf", "C", "Hf", "C", "Hf", "C"], "cartesian_positions_angstrom": [[0.35, 2.203, -13.727], [-1.362, 7.251, -13.792], [-2.059, 2.517, -13.784], [-1.711, 4.892, -13.697], [-3.766, 7.592, -13.691], [-4.418, 2.856, -13.698], [0.994, 6.934, -13.698], [-3.392, 9.976, -13.749], [-4.088, 5.26, -13.754], [0.655, 4.568, -13.747], [-1.725, 4.703, -11.516], [-1.994, 2.507, -11.536], [-3.39, 10.006, -11.502], [0.244, 2.163, -11.506], [-3.837, 7.674, -11.468], [-4.341, 2.929, -11.492], [1.09, 7.011, -11.452], [-4.08, 5.236, -11.129], [0.626, 4.564, -11.152], [-1.42, 7.21, -11.058], [-3.414, 10.08, -10.008], [0.209, 5.29, -9.168], [-3.513, 4.752, -9.088], [-3.405, 1.988, -8.892], [-0.023, 1.709, -8.886], [-3.378, 8.377, -8.841], [-1.642, 5.073, -7.99], [-5.109, 5.024, -7.741], [-1.705, 1.726, -7.736], [1.704, 5.072, -7.735], [-1.677, 8.479, -7.707], [-1.681, 6.734, -6.636], [-1.658, 3.434, -6.608], [-5.074, 6.752, -6.577], [1.661, 6.776, -6.561], [-5.088, 3.384, -6.511], [-0.015, 6.752, -5.382], [-3.365, 3.405, -5.381], [-3.373, 6.752, -5.402], [-6.793, 3.393, -5.357], [0.011, 3.392, -5.377], [-3.383, 1.692, -4.197], [-3.379, 5.08, -4.183], [-3.384, 8.453, -4.192], [-0.01, 1.7, -4.178], [0.003, 5.076, -4.18], [1.692, 5.077, -2.992], [-1.692, 1.692, -2.992], [-1.692, 5.077, -2.992], [-1.692, 8.461, -2.992], [-5.077, 5.077, -2.992], [1.692, 6.769, -1.795], [-1.692, 3.384, -1.795], [-1.692, 6.769, -1.795], [-5.077, 3.384, -1.795], [1.692, 3.384, -1.795], [-3.384, 6.769, -0.598], [-6.769, 3.384, -0.598], [0.0, 3.384, -0.598], [0.0, 6.769, -0.598], [-3.384, 3.384, -0.598], [-3.384, 8.461, 0.598], [0.0, 1.692, 0.598], [0.0, 5.077, 0.598], [-3.384, 1.692, 0.598], [-3.384, 5.077, 0.598], [-1.692, 5.077, 1.795], [-1.692, 8.461, 1.795], [-5.077, 5.077, 1.795], [1.692, 5.077, 1.795], [-1.692, 1.692, 1.795], [-1.692, 6.769, 2.992], [-5.077, 3.384, 2.992], [-5.077, 6.769, 2.992], [1.692, 6.769, 2.992], [-1.692, 3.384, 2.992], [-0.008, 3.377, 4.177], [0.013, 6.769, 4.182], [-3.391, 3.385, 4.184], [-3.387, 6.78, 4.172], [-3.388, 10.16, 4.205], [0.003, 5.064, 5.351], [-3.372, 1.689, 5.396], [-3.407, 5.096, 5.351], [-3.382, 8.455, 5.391], [-0.017, 1.711, 5.413], [-1.707, 5.109, 6.466], [-1.672, 8.455, 6.582], [1.683, 5.004, 6.59], [-5.088, 5.127, 6.608], [-1.706, 1.704, 6.645], [-1.784, 6.748, 7.71], [-1.651, 3.498, 7.723], [-5.041, 3.436, 7.756], [1.669, 6.644, 7.773], [-5.064, 6.771, 7.944], [-3.302, 3.775, 8.915], [-3.299, 9.902, 8.924], [-0.184, 6.506, 8.942], [1.598, 3.488, 10.004], [-1.063, 1.527, 10.066], [-2.583, 8.945, 10.242], [-2.812, 6.55, 10.376], [-0.775, 4.027, 10.398], [-3.127, 4.167, 10.383], [-0.428, 6.276, 10.438], [-5.352, 4.483, 10.537], [1.85, 5.813, 10.554], [-3.584, 1.812, 10.596], [-0.77, 3.868, 12.66], [-3.135, 4.219, 12.735], [-2.821, 6.562, 12.66], [1.588, 3.506, 12.766], [-0.451, 6.215, 12.743], [-2.532, 8.903, 12.756], [-5.507, 4.558, 12.703], [-3.492, 1.824, 12.703], [1.914, 5.863, 12.729], [-1.09, 1.516, 12.794], [1.921, 5.891, 15.02], [-1.122, 1.479, 14.998], [-3.496, 1.827, 15.017], [-3.145, 4.199, 14.996], [-5.52, 4.524, 15.014], [1.581, 3.515, 14.979], [-0.786, 3.873, 15.014], [-0.455, 6.225, 15.014], [-2.811, 6.552, 15.011], [-2.485, 8.94, 14.99], [-1.133, 1.498, 17.291], [-0.78, 3.857, 17.315], [-3.156, 4.197, 17.283], [-2.818, 6.573, 17.313], [1.583, 3.512, 17.282], [1.914, 5.891, 17.315], [-0.446, 6.233, 17.284], [-3.488, 1.828, 17.293], [-2.468, 8.918, 17.297], [-5.51, 4.539, 17.289]]}}], "notes_on_the_results": {"notes": ["the search could add or remove atoms at the chemical potentials given, as if from a reservoir, and the interface energy includes what that gained; had the two crystals been their only source, with pure elements left over, the same cells would give 1.68 J/m², or less if those elements reacted in turn"]}, "run_times": ["structure search with the learned potential PET-MAD, 2 runs (124 to 139 atoms): 615 to 671 s each on 16 vCPUs (AMD EPYC).", "r²SCAN relaxation in our DFT code, 2 runs (124 to 139 atoms): 121 to 278 s each on 16 vCPUs (AMD EPYC, Intel Xeon).", "r²SCAN single point in our DFT code (124 atoms): 287 s on 16 vCPUs (AMD EPYC).", "r²SCAN single point in our DFT code (139 atoms): 215 s on 16 vCPUs (Intel Xeon)."]}